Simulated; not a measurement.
{"formula": "NbFe4Co", "space_group": "F-43m", "property": "plasma frequency and Fermi velocity", "method": {"name": "r²SCAN", "program": "The DFT code and BoltzTraP2 26.3.1", "known_error": "In our tests on 28 metals, its plasma frequencies missed the measured ones by 13% in the median and were mostly too high, most of all in the magnets Fe and FeSn, at 1.7 and 2.6 times the measured."}, "notes": ["BoltzTraP2 interpolated the bands from 220 irreducible k-points. The sums over the Fermi surface are at 300 K, without spin–orbit coupling. The plasma frequency is Drude's, unscreened. All electrons are taken to have one mean free path λ, which isn't calculated. Correlations that make electrons heavier are left out.", "These are the figures of the magnetic order that is given, and can change much with that order.", "The remaining notes are on the crystal's structure and ground state.", "r²SCAN puts the magnetic metals Cr, Fe and Co too low in energy beside many of their compounds, so one that has been made can seem unstable, most of all where that element is among its competing phases.", "r²SCAN can give a metal moments that are too large, or that the real one lacks, and can choose the wrong order."], "values": {"plasma_frequency_eV": 2.83, "rms_fermi_velocity_1e5_m_per_s": 1.91, "resistivity_times_mean_free_path_1e-16_ohm_m2": 15.1, "spin_polarisation_of_current_percent": 37}, "structure": {"cell": {"a": 6.713}, "sites": [["Nb", "4a", 0, 0, 0], ["Fe", "16e", 0.6248, 0.6248, 0.6248], ["Co", "4c", 0.25, 0.25, 0.25]], "relaxed_in": "r²SCAN", "starting_structure": "a calculated one from the Alexandria database"}, "ground_state": {"method": "r²SCAN", "program": "dft", "energy_above_hull_meV_per_atom": 155, "magnetic_order": "ferrimagnetic"}, "notes_on_the_results": {"notes": ["The mean plasma frequency is 2.34 eV for the majority spin and 1.58 eV for the minority spin, which add in squares. In these sums the two spins have 0.22 and 0.84 states per eV and atom, with root-mean-square velocities of 3.50 and 1.20 × 10⁵ m/s. With one relaxation time, the current's spin polarisation is 37%, in favour of the majority spin."]}, "run_times": {"this_property": ["r²SCAN single point with band energies, 2 runs (6 atoms, 11×11×11 k-mesh, spin-polarised): 47 s (bands at 45 k-points) and 61 s (bands at 104 k-points) on 4 vCPUs (Intel Xeon).", "r²SCAN single point with band energies, 3 runs (6 atoms, 11×11×11 k-mesh, spin-polarised): from 8 s (bands at 220 k-points) to 37 s (bands at 320 k-points) on 16 vCPUs, summing to 74 s.", "BoltzTraP2, band interpolation and Boltzmann transport, 3 runs (6 atoms, 13 bands): from 9 s (104 irreducible k-points) to 11 s (220 irreducible k-points) on 4 vCPUs (AMD EPYC), summing to 30 s.", "Together these used 29 vCPU-minutes."]}}